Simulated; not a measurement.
{"formula": "Tm4Os7Ge6", "space_group": "Im-3m", "property": "optical response and colour of a metal", "method": {"name": "r²SCAN", "program": "our DFT code", "known_error": "In our tests on 21 metals, its reflectance near 633 nm missed the measured one by 4 percentage points in the median, but by 19 to 28 in copper, TiN and AuAl₂, and in an earlier test by 38 in VN."}, "notes": ["The spectrum is that of independent particles, without local fields or spin–orbit coupling. The free electrons' damping isn't calculated, but taken as 0.1 eV. The transitions between bands are smeared by 0.1 eV, and their lifetimes, which would smooth peaks and dips, are left out.", "A reflectance is a flat surface's at normal incidence, and the colour is that of its mirror reflection in daylight. They and ε are means over polarisations. The film is free-standing and has that mean ε, and the sunlight is AM1.5G. The sphere is far smaller than the wavelength, and a value for a range is a mean over photon energy. The dip is the lowest clear local minimum from 390 to 750 nm, and its place is only rough.", "These are the figures of the magnetic order that is given, and can change much with that order. The plasma energy and colour can be far off if the moments are false. The 4f electrons of Tm are held in the core, so every transition from or to them is missing.", "The lowest plasmon is taken as the first energy at which ε₁ rises through zero with an ε₂ under 2, or under 5 if that zero is sharp. The strongest peak of energy loss can lie far higher. Over 8 eV ε₁ often grazes zero, so the plasmon can be many eV wide, and another zero could have counted. Its energy hasn't been tested against measurement.", "The remaining notes are on the crystal's structure and ground state.", "Tm is calculated as trivalent, with its 4f electrons held in the core, so their moment and levels are left out. Its PAW file is pslibrary's, regenerated with an added f projector that was set by agreement with VASP.", "The ground state's values with spin–orbit coupling are our DFT code's without it, plus the changes that VASP finds in r²SCAN, since our DFT code can't add it with our PAW files that hold 4f electrons in the core.", "r²SCAN can give a metal moments that are too large, or that the real one lacks, and can choose the wrong order."], "structure": {"cell": {"a": 8.27}, "sites": [["Tm", "8c", 0.25, 0.25, 0.25], ["Os", "2a", 0, 0, 0], ["Os", "12d", 0.25, 0, 0.5], ["Ge", "12e", 0.3109, 0, 0]], "relaxed_in": "r²SCAN", "starting_structure": "a calculated one from the Materials Project"}, "values": {"unscreened_plasma_energy_of_free_electrons_eV": 2.61, "lowest_plasmon_eV": 20.53, "interband_onset_eV": null, "reflectance_percent": {"450 nm": 43, "550 nm": 46, "633 nm": 46, "650 nm": 49}, "permittivity_at_633_nm": {"ε1": 3.5, "ε2": 15}, "dip_in_reflectance": {"wavelength_nm": 420, "reflectance_percent": 40}, "interband_ε2": {"0.5 eV": 34, "0.75 eV": 30, "1 eV": 23, "1.25 eV": 18, "1.5 eV": 24, "2 eV": 14, "3 eV": 12, "5 eV": 13}, "colour_CIELAB": {"L*": 73, "a*": -1, "b*": 3, "C*": 3}, "sunlight_absorbed_by_an_opaque_piece_percent": 50, "daylight_through_a_10_nm_film_percent": 28, "absorption_of_a_small_sphere_in_water_um2_per_um3": {"400 to 700 nm": 12, "700 to 1350 nm": 5.1}, "mean_interband_ε2_from_800_to_2500_nm": 24}, "ground_state": {"method": "r²SCAN", "program": "our DFT code", "energy_above_hull_meV_per_atom": 8, "magnetic_order_without_4f_moments": "ferromagnetic", "kind_of_order_is_decided_in_this_method": false}, "notes_on_the_results": {"notes": ["The mean ε₁ first rises through zero at 0.95 eV, but with an ε₂ of 26 that is too damped to count as a plasmon. The lowest zero that is sharp, or has little loss, is the plasmon at 20.53 eV.", "Up to 8 eV, the mean ε₂ of the transitions between bands has local peaks of 26 at 1.6 eV and 17 at 3.6 eV. It is already over 1 at 0.3 eV, the lowest energy that is looked at, so no onset is given. A clear window, in which it stays under 1 just above the plasmon, is looked for only where the plasmon lies under 5 eV.", "Between 0.5 and 5 eV, a small sphere of it in water absorbs with its most prominent peak at 1.96 eV, where its cross-section for each volume is 11 μm² per μm³ and ε is 3.5 + 15i. By 5 eV that cross-section has risen further, to 37. The sphere's plasmon needs ε₁ near −3.5 and a small ε₂."]}, "run_times": {"this_property": ["Our DFT code, r²SCAN single point with independent-particle optics (17 atoms, 7×7×7 k-mesh, 261 bands, k·p interpolation between the k-points, spin-polarised): 68 s on 16 vCPUs (AMD EPYC)."]}}